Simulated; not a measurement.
{"material": "amorphous Ge₄₀Te₆₀", "family": "selector and phase-change alloys", "design": {"base": "Ge", "second": "Te", "second_percent": 60, "third": null, "third_percent": 0, "fourth": null, "fourth_percent": 0}, "nominal_atomic_percent": {"Ge": 40.0, "Te": 60.0}, "method": "One cell of this glass, which learned potentials quenched from the melt and DFT then relaxed. One cell's values scatter about the glass's. The melts were cooled under a load, which was chosen to bring six trial glasses near their measured densities. So fast a quench leaves more disorder than a real glass has, and the composition may really crystallise or unmix. VASP then calculated the cells in r²SCAN+rVV10 at one k-point, without spin. A learned potential proposes how the ions follow a strain or a field, and directions in which it slides are pinned. That can leave one cell's modulus a fifth too high. The moduli are Voigt's averages, an upper bound. Neighbours are counted within 0.4 Å of the sum of their covalent radii but not across four-membered rings, and their means are over the atoms. The mean bond length averages each kind of bond's median. The formation energy is from the elements' crystals and molecules, with no correction. The electrons' responses are plain r²SCAN's. The spectrum is of independent electrons on a finer mesh, with the empty bands raised by HSE06's shift. Tauc's line is fitted where α is 100,000 to 400,000 per cm. The index is at 1550 nm, from that spectrum alone. The index leaves out the defects' absorption, below the Tauc gap or under 0.25 eV in r²SCAN. A nearly gapless cell's index can be a fifth from the others'.", "check_against_measurements": {"summary": "Against measurements on chalcogenide films and glasses, this method's mean error, and its root-mean-square error in a change, were: density 3% low and 4% (32 cases, and 1 with no value); Young's modulus 14% low and 20% (32 cases); index 7% high and 11% (18 cases); dielectric constant κ 4% high and 24% (8 cases, and 2 with no value); Tauc gap 22% low and 29% (27 cases). Over amorphous materials of all sorts, they were 1% high and 2% for 50 bond lengths, and 1% high and 13% for 53 coordination numbers. Between like materials the Tauc gap did no better than predicting no change. There were too few cases to judge dielectric constant κ. No formation energy or thermal conductivity was compared.", "properties": {"density": {"bar": "met", "least_change_taken_as_resolved": "10%"}, "Young's modulus": {"bar": "missed, with an error in a change of 20%, against a bar of 13% and 44% for predicting no change", "least_change_taken_as_resolved": "22%"}, "refractive index": {"bar": "missed, with an error in a change of 11%, against a bar of 3.5% and 22% for predicting no change", "least_change_taken_as_resolved": "13%"}, "mean bond length": {"bar": "missed, with an error in a change of 2.7% among films, against a bar of 2% and 22% for predicting no change", "least_change_taken_as_resolved": "4%"}, "mean coordination number": {"bar": "missed, with an error in a change of 13% (15% among films), against a bar of 10% and 69% for predicting no change", "least_change_taken_as_resolved": "17%"}}, "failed": {"Tauc gap, between like materials": "an error in a change of 29%, against a bar of 9% and 24% for predicting no change"}}, "atoms_in_the_cell": {"Ge": 40, "Te": 60}, "density_g_per_cm3": 5.482, "youngs_modulus_gpa": 22.165, "mean_coordination": 2.86, "mean_bond_length_angstrom": 2.736, "formation_energy_ev_per_atom": 0.063, "refractive_index": 4.69, "bulk_modulus_gpa": 18.503, "shear_modulus_gpa": 8.523, "electronic_dielectric_constant": 19.005, "hse06_gap_between_levels_at_gamma_ev": 0.574, "failures": [], "structure_from_the_learned_potential": {"cubic_cell_side_angstrom": 14.544, "positions_angstrom": {"Ge": [[9.642, 8.497, 2.019], [2.63, 8.352, 7.378], [7.122, 5.789, 11.604], [13.991, 0.849, 9.152], [13.681, 4.672, 5.358], [3.639, 7.099, 13.113], [10.336, 10.42, 12.795], [12.056, 11.321, 2.403], [12.02, 9.922, 9.145], [3.519, 11.693, 5.113], [0.916, 5.924, 8.831], [4.996, 0.045, 10.522], [3.844, 2.152, 1.614], [7.852, 4.509, 13.582], [14.348, 12.565, 6.621], [5.711, 1.231, 12.659], [1.594, 8.096, 3.649], [5.991, 5.342, 7.522], [9.944, 5.426, 6.126], [5.191, 1.159, 3.613], [3.025, 0.416, 6.797], [0.902, 2.593, 14.057], [13.371, 5.062, 7.831], [8.279, 3.163, 9.784], [2.657, 1.903, 10.921], [8.545, 10.804, 4.53], [4.286, 10.153, 0.339], [8.466, 12.742, 10.581], [12.93, 5.931, 1.614], [6.48, 13.828, 6.464], [8.403, 7.13, 5.047], [10.83, 13.764, 7.33], [0.133, 8.639, 13.767], [6.628, 11.752, 13.78], [14.223, 4.842, 12.697], [12.768, 12.056, 10.136], [10.2, 14.39, 3.192], [4.639, 8.367, 4.63], [6.671, 6.879, 1.915], [10.741, 7.578, 12.894]], "Te": [[11.704, 1.349, 13.595], [13.106, 0.487, 6.554], [11.374, 3.679, 11.835], [1.84, 13.863, 4.766], [11.997, 8.449, 0.764], [0.638, 12.576, 9.262], [2.576, 5.797, 6.802], [2.608, 4.136, 2.907], [9.291, 5.991, 2.71], [3.928, 3.049, 13.322], [7.861, 8.513, 14.307], [12.857, 13.047, 0.459], [1.866, 4.697, 10.965], [9.06, 0.614, 5.446], [4.034, 7.645, 1.239], [5.746, 13.146, 3.784], [5.59, 12.026, 11.273], [11.53, 6.862, 7.695], [10.347, 5.074, 14.208], [12.773, 13.899, 3.322], [8.184, 2.112, 12.625], [9.32, 1.529, 1.367], [6.288, 4.307, 1.058], [5.799, 5.918, 4.587], [12.99, 11.269, 12.631], [10.54, 9.112, 4.487], [0.482, 0.759, 12.075], [6.039, 8.1, 12.073], [1.687, 2.153, 8.211], [0.819, 6.219, 0.32], [12.195, 3.053, 8.949], [11.082, 14.099, 10.036], [7.333, 7.543, 8.359], [8.002, 11.534, 6.932], [4.08, 12.813, 7.783], [13.161, 2.581, 1.032], [2.788, 11.435, 2.192], [5.698, 4.14, 10.159], [9.273, 6.137, 10.21], [11.37, 3.684, 4.747], [1.199, 9.824, 5.754], [9.558, 10.111, 10.212], [7.635, 2.368, 3.542], [13.203, 7.151, 11.586], [11.804, 11.306, 6.852], [9.147, 12.925, 13.229], [5.109, 9.266, 7.18], [2.578, 9.61, 12.81], [0.436, 9.98, 1.966], [6.561, 9.662, 3.236], [8.148, 3.732, 7.029], [1.753, 0.489, 1.155], [5.697, 14.18, 0.249], [9.235, 12.116, 2.29], [13.597, 6.979, 4.091], [3.096, 13.792, 13.606], [1.12, 8.422, 9.511], [4.859, 2.109, 6.068], [0.678, 2.768, 4.369], [7.324, 0.514, 9.202]]}}, "structure_relaxed_by_dft": {"cubic_cell_side_angstrom": 14.735, "positions_angstrom": {"Ge": [[9.614, 8.703, 1.924], [2.693, 8.295, 7.586], [7.138, 5.926, 11.667], [14.374, 0.68, 9.419], [13.803, 4.766, 5.285], [3.314, 7.271, 13.322], [10.476, 10.665, 13.039], [12.425, 11.51, 2.641], [12.294, 9.894, 9.145], [3.64, 11.893, 5.15], [0.758, 5.912, 9.053], [5.48, 0.039, 11.189], [4.087, 2.563, 1.925], [8.003, 4.821, 13.691], [14.649, 12.572, 6.606], [5.987, 1.438, 13.158], [1.561, 8.179, 3.855], [6.21, 5.499, 7.566], [9.998, 5.496, 5.972], [5.37, 1.327, 3.821], [3.255, 0.314, 7.044], [0.975, 2.355, 14.027], [13.479, 5.138, 7.783], [8.348, 3.135, 9.904], [3.132, 1.147, 11.197], [8.541, 10.914, 4.601], [4.161, 10.399, 0.399], [8.787, 12.688, 10.432], [13.037, 6.095, 1.736], [6.577, 13.933, 6.59], [8.357, 7.132, 4.932], [11.335, 13.837, 7.248], [14.673, 8.721, 14.009], [6.874, 12.126, 14.135], [13.868, 5.131, 12.882], [13.012, 12.019, 10.253], [10.458, 14.537, 3.526], [4.561, 8.586, 4.602], [6.428, 6.947, 1.796], [10.828, 7.721, 13.191]], "Te": [[12.251, 1.547, 12.804], [13.594, 0.429, 6.737], [11.542, 3.889, 11.39], [1.973, 14.09, 4.985], [12.086, 8.633, 0.876], [0.679, 12.64, 9.287], [2.503, 5.722, 7.075], [2.831, 4.406, 3.46], [9.085, 6.189, 2.496], [3.924, 3.039, 12.965], [7.758, 8.745, 14.38], [12.984, 13.273, 0.673], [1.12, 4.384, 11.137], [9.459, 0.533, 5.871], [3.828, 7.852, 1.217], [5.803, 13.447, 3.941], [5.334, 12.263, 11.85], [11.546, 6.859, 7.636], [10.613, 5.114, 14.195], [13.098, 14.22, 3.366], [8.364, 2.389, 12.809], [9.505, 1.49, 1.778], [6.104, 4.505, 0.694], [5.558, 6.022, 4.275], [13.103, 11.479, 12.828], [10.385, 9.054, 4.561], [1.028, 0.03, 12.381], [5.836, 8.14, 12.288], [2.028, 1.943, 8.784], [0.705, 6.255, 0.31], [12.403, 2.962, 8.769], [11.181, 14.059, 9.916], [7.58, 7.652, 8.459], [8.042, 11.629, 7.022], [4.302, 12.816, 7.903], [13.243, 2.529, 0.463], [2.605, 11.704, 2.232], [5.823, 4.262, 10.042], [9.314, 6.344, 10.333], [11.495, 3.883, 4.504], [1.318, 9.891, 5.992], [9.916, 10.098, 10.437], [7.87, 2.479, 3.799], [13.255, 7.555, 11.766], [11.981, 11.284, 6.819], [9.219, 13.208, 13.128], [5.163, 9.195, 7.175], [2.386, 9.853, 13.08], [0.392, 10.076, 2.267], [6.531, 9.918, 3.245], [8.301, 3.799, 7.051], [2.036, 0.851, 1.35], [6.107, 14.624, 0.521], [9.462, 12.291, 2.505], [13.711, 7.181, 4.195], [3.446, 13.995, 14.083], [1.212, 8.394, 9.776], [4.939, 2.157, 6.319], [0.322, 3.03, 3.803], [7.319, 0.574, 9.424]]}}, "run_times": ["melt and quench on a learned NEP in LAMMPS, and an anneal on PET-MAD-S 1.6, 6 runs (100 atoms): 1,169 to 1,546 s each on 4 vCPUs (AMD EPYC).", "r²SCAN+rVV10 relaxation in VASP, 6 runs (100 atoms): 440 to 2,478 s each on 16 vCPUs (AMD EPYC, Intel Xeon).", "r²SCAN response to a field in VASP, with no result, 3 runs: 59 to 77 s each on 16 vCPUs (Intel Xeon).", "r²SCAN+rVV10 elastic constants in VASP, 6 runs (100 atoms): 859 to 1,202 s each on 16 vCPUs (Intel Xeon).", "HSE06 levels in VASP, 4 runs (100 atoms): 180 to 220 s each on 16 vCPUs (AMD EPYC, Intel Xeon).", "r²SCAN optical spectrum in VASP, 4 runs (100 atoms): 360 to 454 s each on 16 vCPUs (Intel Xeon).", "r²SCAN response to a field in VASP (100 atoms): 2,493 s on 16 vCPUs (Intel Xeon).", "r²SCAN+rVV10 force constants in VASP (100 atoms): 424 s on 16 vCPUs (Intel Xeon)."]}